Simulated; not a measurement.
{"formula": "Gd2BiO2", "space_group": "I4/mmm", "property": "orbital make-up of the electronic states", "method": {"name": "r²SCAN, with Löwdin's projections of the states", "program": "our DFT code", "known_error": "In our tests on 61 crystals, our DFT code and VASP agreed within 0.05 eV on a centre and 1 point on a share nine times in ten, but another choice of orbitals often changes a share by 10 to 60% of itself, and typically moves a centre by 0.1 eV, or by 0.3 for an early metal's d and 0.7 for a metal's p."}, "notes": ["Our DFT code projects the states on free atoms' orbitals, made orthogonal by Löwdin's method, and our own script averages over energy, so counts and shares are approximate.", "A shell's centre is the mean energy of the middle 80% of its filled states, over all its element's atoms, and its marks are the means around their 10% and 90% points. Its count includes its share of the bonds, so a formally empty shell has one too.", "What a shell has below the lowest energy that is counted, as in the 2s bands of N, O and F, is left out, so its count can be short.", "r²SCAN puts Gd's filled 4f states about 3 eV too high, and its empty ones too low.", "Energies are from the Fermi level, and states are counted down to −12 eV, or −17 for Bi 6s. A shell may have gaps between its marks, so its centre is a mean and needn't be a level. Weight in a distant band can pull a mark far out, and the centre too.", "Densities of states are of both spins, and are converged to about 5%, except beside narrow peaks and in dips. Those at the Fermi level are averaged over about 0.1 eV, so beside a steep edge they take in its tail.", "The rest of the states lies in shells that aren't named, such as most elements' outer s, or in no orbital, as between the atoms. Most metals' empty p shells aren't projected on, so their neighbours' counts and shares take in part of that weight.", "The d shell of Gd is wide enough to take in part of the neighbours' states, so its weight in the filled states and at the Fermi level can be too high.", "These states are calculated without spin–orbit coupling, which would split Bi 6p and Gd 4f.", "The remaining notes are on the crystal's structure and ground state.", "Without a U, r²SCAN can turn an insulating oxide or halide with moments into a metal.", "r²SCAN can choose the wrong magnetic order in a metal."], "structure": {"cell": {"a": 3.909, "c": 13.64}, "sites": [["Gd", "4e", 0, 0, 0.3335], ["Bi", "2a", 0, 0, 0], ["O", "4d", 0, 0.5, 0.25]], "relaxed_in": "r²SCAN", "starting_structure": "a calculated one from the Materials Project"}, "values": {"filled_shells": {"Gd 5d": {"electrons_per_atom": 1.4, "centre_eV": -4.38, "lower_mark_eV": -7.0, "upper_mark_eV": -1.4}, "Gd 4f": {"electrons_per_atom": 7.1, "centre_eV": -5.08, "lower_mark_eV": -5.5, "upper_mark_eV": -4.5}, "Bi 6s": {"electrons_per_atom": 1.8, "centre_eV": -10.57, "lower_mark_eV": -11.1, "upper_mark_eV": -8.9}, "Bi 6p": {"electrons_per_atom": 3.7, "centre_eV": -1.91, "lower_mark_eV": -3.5, "upper_mark_eV": -0.8}, "O 2p": {"electrons_per_atom": 4.8, "centre_eV": -4.73, "lower_mark_eV": -5.8, "upper_mark_eV": -3.3}}, "states_at_the_fermi_level_per_eV_per_atom": 0.13, "mean_states_per_eV_per_atom_in_ranges_from_the_fermi_level": {"−1.5 to 0 eV": 0.25, "−0.3 to 0 eV": 0.13, "0 to 0.3 eV": 0.13, "0 to 1.5 eV": 0.13}, "shares_at_the_fermi_level_percent": {"Bi 6p": 69, "Gd 5d": 18, "O 2p": 3, "Gd 4f": 3, "Bi 6s": 2, "the rest": 5}, "states_at_the_fermi_level_per_eV_per_atom_of_its_element": {"Gd 5d": 0.056, "Gd 4f": 0.009, "Bi 6s": 0.014, "Bi 6p": 0.43, "O 2p": 0.01}}, "ground_state": {"method": "r²SCAN", "program": "our DFT code", "energy_above_hull_meV_per_atom": 0, "magnetic_order": "antiferromagnetic"}, "notes_on_the_results": {"notes": ["Within 1.5 eV of the Fermi level the density of states, per eV and atom and averaged over about 0.1 eV, is highest (0.87) at the lower end of that range. Unaveraged, it is under 0.002, as in a gap or a very light band, from about +1.31 to +1.51 eV."]}, "run_times": {"this_property": ["Our DFT code, r²SCAN single point with density of states (10 atoms, 7×7×7 k-mesh, 2,028-point k-mesh for the density of states, spin-polarised): 86 s on 16 vCPUs (AMD EPYC)."]}}